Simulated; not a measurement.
{"formula": "MgZr2Ag", "space_group": "P4mm", "property": "relaxed structure and formation energy", "method": {"name": "r²SCAN", "program": "dft", "known_error": "On alloys and other crystals with few anions or none in our tests, it missed measured formation enthalpies by 0.05 eV per atom and volumes by 1.5% on average. Its competing phases and elements may have used any of our builds. Put on one zero, their energies agreed within 0.13 meV per atom in nine of ten, but about one magnetic run in fifty ended in another state."}, "notes": ["A learned potential took the relaxation's first steps, and DFT finished it. No distortion of lower symmetry was looked for, except any that an order of spins or orbitals brings, so the crystal may be unstable against one.", "The hull is built from a list of measured and predicted phases of these elements, in the same method. Most of those were relaxed by a learned potential and then loosely by DFT, which in a few left the potential's cell as it was.", "In our tests the cohesive energies of 22 transition metals missed by 0.4 eV per atom on average, and a compound carries its elements' errors in proportion.", "The states at the Fermi level are averaged over about 0.1 eV.", "A label such as Zr1 counts that element's sites, in the structure's order.", "The formation energy is relative to hcp Mg, ω-Zr (lower in r²SCAN than its usual form) and fcc Ag.", "Our list of phases has no other structure of this formula, so none was compared."], "structure": {"cell": {"a": 3.196, "c": 8.319}, "sites": [["Mg", "1a", 0, 0, 0], ["Zr", "1a", 0, 0, 0.4507], ["Zr", "1b", 0.5, 0.5, 0.7106], ["Ag", "1b", 0.5, 0.5, 0.2055]], "relaxed_in": "r²SCAN", "before_relaxation": {"source": "a calculated one from the Alexandria database", "space_group": "P4mm", "cell": {"a": 3.184, "c": 8.437}, "sites": [["Mg", "1a", 0, 0, 0], ["Zr", "1a", 0, 0, 0.4569], ["Zr", "1b", 0.5, 0.5, 0.7153], ["Ag", "1b", 0.5, 0.5, 0.2093]]}}, "values": {"formation_energy_eV_per_atom": -0.098, "energy_above_hull_meV_per_atom": 8, "cohesive_energy_eV_per_atom": 4.09, "band_gap_eV": 0.0, "states_at_fermi_level_per_eV_per_atom": 0.54, "unenhanced_sommerfeld_coefficient_mJ_per_K2_per_mol_of_atoms": 1.27, "density_g_per_cm3": 6.15, "volume_Å3_per_atom": 21.24, "magnetic_order": "none", "dimensions_of_bonding": 3, "is_polar": true, "nearest_neighbours_Å": {"Mg–Ag": 2.83, "Zr–Ag": 3.04, "Zr–Zr": 3.13}, "neighbours": {"Mg": "4 Ag at 2.83 Å, 4 Mg at 3.20 Å and 4 Zr at 3.30 Å", "Zr1": "4 Ag at 3.04 Å and 8 Zr (4 at 3.13 and 4 at 3.20 Å) [cuboctahedron]", "Zr2": "8 Zr (4 at 3.13 and 4 at 3.20 Å) and 4 Mg at 3.30 Å [cuboctahedron]", "Ag": "4 Mg at 2.83 Å, 4 Zr at 3.04 Å and 4 Ag at 3.20 Å [cuboctahedron]"}, "lowest_mixture_of_other_formulas": [{"formula": "MgAg", "space_group": "Pm-3m", "share_of_atoms": 0.5, "formation_energy_eV_per_atom": -0.211, "structure_is_from": "the Materials Project"}, {"formula": "Zr", "share_of_atoms": 0.5}], "energy_above_that_mixture_meV_per_atom": 8}, "notes_on_the_results": {"notes": ["The relaxed crystal is itself among the listed phases, one from Alexandria.", "No lower state came from starting with parallel or opposed spins."]}, "run_times": {"relaxation_and_ground_state": ["The learned potential PET-MAD, first guess at the structure, which DFT may not use (4 atoms): 16 s on 4 vCPUs (AMD EPYC).", "r²SCAN single point, 10 runs: from 6 s (4 atoms, 486 k-points, light settings) to 30 s (8 atoms, 288 k-points, spin-polarised, light settings) on 4 vCPUs (AMD EPYC), summing to 2.4 min.", "r²SCAN single point (8 atoms, 288 k-points, spin-polarised, light settings): 17 s on 16 vCPUs (AMD EPYC).", "r²SCAN relaxation (4 atoms, 432 k-points, 5 steps): 14 s on 4 vCPUs (AMD EPYC).", "r²SCAN relaxation (4 atoms, 2,420 k-points, 5 steps): 12 s on 16 vCPUs (AMD EPYC).", "r²SCAN single point with band energies (4 atoms, 486 k-points, bands at 247 k-points): 19 s on 4 vCPUs (AMD EPYC).", "Together these used 20 vCPU-minutes."]}}